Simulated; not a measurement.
{"material": "amorphous Si₈₆Zr₁₄ oxynitride with 56% N", "nominal_atomic_percent": {"N": 34.15, "O": 26.83, "Si": 33.56, "Zr": 5.46}, "how_its_cells_were_made": "The learned potential PET-MAD-S 1.6 cooled 6 melts of about 100 atoms (starting temperature 3500 to 4200 K) at 78 to 92 K/ps, with its pressure corrected to DFT's, to 45% of their starting temperature, and then to 300 K in a few ps. VASP, in r²SCAN+rVV10 without spin, then relaxed each glass's atoms and volume at 0 K. Springs kept the hot anions from pairing. So fast a quench leaves more disorder than a real glass has, and the composition may really crystallise or unmix.", "cell": "Number 6 of 6. One cell's values scatter about the glass's.", "atoms_in_the_cell": {"N": 34, "O": 27, "Si": 33, "Zr": 6}, "structure": {"method": "A learned potential's quench, last relaxed in r²SCAN+rVV10 by our DFT code.", "cubic_cell_side_angstrom": 10.779, "positions_angstrom": {"N": [[2.94, 4.9, 2.19], [8.94, 7.43, 9.69], [9.66, 2.78, 3.66], [6.51, 1.96, 10.18], [7.33, 8.71, 4.38], [4.51, 8.59, 5.59], [1.38, 4.57, 7.95], [0.78, 0.72, 4.17], [6.57, 3.17, 5.38], [7.69, 4.79, 9.63], [4.72, 9.51, 0.39], [5.72, 4.45, 0.51], [10.12, 9.1, 3.68], [5.5, 5.04, 7.22], [1.51, 4.07, 4.69], [8.52, 9.28, 1.24], [0.79, 7.38, 8.0], [10.08, 3.12, 9.03], [8.35, 0.84, 8.15], [5.98, 0.0, 5.53], [6.09, 7.2, 9.77], [6.92, 4.7, 3.19], [3.1, 6.15, 6.53], [0.36, 10.72, 1.61], [5.64, 1.06, 8.03], [5.33, 9.32, 2.99], [1.7, 3.45, 10.64], [4.37, 9.36, 8.68], [0.37, 10.22, 6.89], [9.48, 5.6, 7.76], [9.74, 7.71, 5.97], [3.1, 6.58, 4.01], [9.72, 5.11, 4.73], [3.63, 1.1, 10.07]], "O": [[0.37, 4.35, 2.24], [3.13, 6.2, 9.21], [1.96, 2.13, 8.34], [6.91, 9.86, 9.62], [0.12, 5.6, 10.0], [3.35, 3.34, 6.6], [8.49, 6.91, 3.41], [9.99, 10.1, 9.78], [7.65, 5.73, 5.73], [8.91, 0.53, 2.92], [1.99, 2.2, 2.15], [9.0, 0.93, 5.48], [5.84, 2.38, 2.94], [3.12, 7.99, 1.77], [1.8, 8.31, 5.71], [0.67, 2.05, 6.43], [4.36, 4.39, 4.59], [2.95, 10.57, 2.41], [5.23, 6.57, 2.19], [7.92, 3.51, 7.36], [4.41, 3.45, 9.16], [7.51, 6.42, 1.09], [2.13, 9.6, 10.29], [2.81, 0.48, 6.04], [0.12, 8.49, 0.39], [0.88, 0.91, 10.1], [8.23, 3.22, 0.97]], "Si": [[0.03, 4.06, 3.86], [7.02, 3.51, 10.68], [6.85, 4.39, 6.5], [0.46, 8.51, 6.64], [4.01, 9.4, 1.94], [6.3, 5.43, 1.7], [5.6, 8.85, 9.78], [9.9, 1.19, 4.18], [0.67, 10.08, 0.03], [7.0, 0.64, 9.1], [7.59, 6.48, 10.15], [4.95, 1.96, 9.34], [9.38, 8.78, 10.64], [1.75, 3.74, 1.57], [3.21, 7.52, 5.44], [1.57, 0.66, 2.6], [3.61, 10.13, 10.01], [9.43, 6.05, 6.16], [5.75, 3.57, 4.0], [9.76, 9.92, 2.32], [1.79, 3.17, 7.05], [1.22, 0.52, 5.84], [8.99, 8.3, 4.5], [10.28, 6.65, 8.9], [2.71, 4.91, 3.93], [2.09, 6.15, 7.93], [4.09, 4.75, 6.35], [8.88, 4.17, 8.51], [3.53, 6.58, 2.38], [0.63, 4.13, 9.46], [2.15, 1.94, 9.93], [8.18, 5.49, 4.08], [5.76, 9.34, 4.65]], "Zr": [[7.01, 8.29, 2.36], [4.91, 5.39, 9.34], [10.32, 0.95, 8.33], [7.23, 1.32, 6.37], [7.91, 2.33, 2.62], [4.39, 10.37, 6.83]]}}, "density": {"method": "The volume that VASP's r²SCAN+rVV10 gave after the learned potential's quench.", "known_error": "It was 4% from the measured density (root mean square) in 45 oxide glasses and dense films.", "g_per_cm3": 3.16}, "thermal_conductivity": {"method": "Calculated by the harmonic theory of Allen and Feldman, in r²SCAN+rVV10 without spin, by our plane-wave PAW DFT code. That relaxed the cell's atoms again at its volume, to 0.003 eV/Å, and found its force constants by perturbation theory, at 500 eV and Γ. They were interpolated to 4×4×4 wavevectors, with the long-ranged forces of the Born charges. A mode's diffusivity sums its couplings to the others by the heat flux, and we gave that sum's delta function a Gaussian's standard deviation of 1.6 meV, which is four spacings of the lower half of the modes. The modes have Bose–Einstein statistics, and the structure is frozen at every temperature. Anharmonicity, the long free paths of sound waves, any electrons' heat and a film's interfaces are left out.", "known_error": "It usually reads low, and it failed its check on films. For about 55 bulk oxide glasses at room temperature, it gave a median 0.8 of the measured value, and 0.65 to 1.1 for eight in ten. About a quarter of those were measured as diffusivities, which we multiplied by our own heat capacities. For 19 oxide and nitride films the median was 0.8 too, but that range was 0.5 to 1.6, and it predicted the changes between one laboratory's films no better than assuming none. In–Zn and In–Ga–Zn oxides read 0.45 to 0.75, and no oxide of Hf or Zr could be checked. Other temperatures are nearly unchecked, and the cold values can be much lower still, as Si₃N₄'s was at 100 K.", "at_300_k_w_per_m_k": 0.943, "along_x_y_and_z_at_300_k_w_per_m_k": [1.01, 0.958, 0.867], "by_temperature_w_per_m_k": {"100 K": 0.395, "150 K": 0.591, "200 K": 0.741, "250 K": 0.855, "300 K": 0.943, "400 K": 1.07, "500 K": 1.14, "600 K": 1.19}}, "dielectric_response": {"method": "Perturbation theory in r²SCAN+rVV10 by our DFT code, on a shifted 2×2×2 mesh, with the ions' part from the harmonic modes at Γ. One soft mode can dominate that part in a cell.", "known_error": "These weren't themselves checked against measurements. In 356 oxide cells both constants were a median 2% above those of a method in VASP, whose static constant erred by about 25% against measured oxides. That one was 1.6 to 1.8 times too high for five of nine films with much La or Zr, and only 0.4 to 0.6 of the four highest measured constants, those of Nb₂O₅, SrTa₂O₆, LaLuO₃ and a bismuth borate.", "electronic_dielectric_constant": 3.61, "static_dielectric_constant": 8.39, "mean_born_charges_e": {"N": -2.38, "O": -2.03, "Si": 3.31, "Zr": 4.38}}, "run_times": ["r²SCAN+rVV10 relaxation, perturbation theory with a field and Allen–Feldman sums in our DFT code (100 atoms): 380 s on 16 vCPUs (AMD EPYC)."]}